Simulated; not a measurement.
{"property": "how strain changes a point defect's energies", "host": "rock-salt TaC", "formula": "TaC", "defect": "a vacancy of C", "symbol": "v_C", "method": "Plane-wave PAW DFT, in a supercell of 128 sites with 6×6×6 k-points, Methfessel–Paxton smearing of 0.2 eV and the defect's own symmetry, at 0 K and without vibrations, dispersion or spin–orbit coupling. It started on that site and was rattled and relaxed, and no other site was searched. PBEsol relaxed the atoms to 0.005 eV/Å without strain, and to 0.01 at each strain of the series. r²SCAN and RPBE each moved the atoms again, without strain. Each method has its own lattice and elastic constants, and its cutoff's middle is 390 eV in PBEsol, 450 eV in r²SCAN and 390 eV in RPBE. Each relaxed cell was searched for lower electronic states of that symmetry. A strained one starts from the unstrained structure and magnetic order, so another form may come lower under strain. Dipoles come from the stress less the perfect supercell's, averaged over the defect's own symmetry.", "known_error": "On about 4×4×4 k-points the main method (PBEsol, or RPBE in Fe, Co and Ni) missed 63 measured volumes of solutes and vacancies in elemental metals by just over 25% of their mean size on average, with every clear sign right, which narrowly fails a mark that was set beforehand. It was worst in iron and for both vacancies that were checked, whose contractions came out about twice the measured ones. No compound was checked. The series' departures from straight lines depend on the k-mesh, and are unsure.", "definitions": "Strain and stress are positive in tension. The conventional cell's a lies along x and its b in the plane of x and y, and tensors are listed as xx, yy, zz, yz, xz and xy. The elastic dipole is minus the formation energy's slope in the strain, with the atoms' chemical potentials fixed. The relaxation volume is that energy's slope in the pressure, where 1 Å³ is 6.24 meV/GPa. It's the crystal's change of volume at a fixed number of sites. An atom's listed neighbours are only its nearest, and may leave out bonds that are over about a tenth longer. So these volumes and the series leave out the new site that a vacancy's atom may take elsewhere, which its formation volume and enthalpy would include. Under biaxial strain the crystal is a film on the named plane with a free face, and under uniaxial stress a bar along the named direction with free sides, both by linear elasticity.", "notes": [], "host_crystal": {"space_group": "Fm-3m", "a_b_c_Å": {"PBEsol": [4.439, 4.439, 4.439], "r²SCAN": [4.462, 4.462, 4.462], "RPBE": [4.495, 4.495, 4.495]}, "volume_per_atom_Å3": {"PBEsol": 10.93, "r²SCAN": 11.1, "RPBE": 11.36}, "bulk_modulus_GPa": {"PBEsol": 341, "r²SCAN": 336, "RPBE": 310}, "elastic_constants_in_PBEsol_GPa": {"C11": 774, "C12": 125, "C44": 185}}, "structure_in_PBEsol": {"point_group_within_0.04_Å": "m-3m", "in_words": "A site of C, which in the perfect crystal has 6 neighbours at a mean 2.22 Å, is empty, with 6 Ta at 2.29 Å from its middle.", "nearest_atoms_Å": ["Ta 0.00 0.00 -2.29", "Ta 0.00 2.29 0.00", "Ta 0.00 -2.29 0.00", "Ta 0.00 0.00 2.29", "Ta 2.29 0.00 0.00", "Ta -2.29 0.00 0.00"]}, "elastic_dipole_eV": {"PBEsol": [-3.2, -3.2, -3.2, 0.0, 0.0, 0.0], "r²SCAN": [-3.3, -3.3, -3.3, 0.0, 0.0, 0.0], "RPBE": [-2.6, -2.6, -2.6, 0.0, 0.0, 0.0]}, "relaxation_volume_Å3": {"PBEsol": -1.5, "r²SCAN": -1.6, "RPBE": -1.4}, "slopes_of_the_formation_energy": {"meV_per_%_of_biaxial_strain": {"(0 0 1)": {"PBEsol": 53, "r²SCAN": 54, "RPBE": 43}}, "meV_per_%_of_strain_under_uniaxial_stress": {"[1 0 0]": {"PBEsol": 23, "r²SCAN": 23, "RPBE": 18}}}, "agreement_of_the_methods": "Each of the defect's volumes and slopes has 3 methods. Of the 3 that aren't close to zero, they agree on every sign, and their range is a median 20% of the largest size.", "series_in_PBEsol": {"hydrostatic_pressure": {"volume_change_%": [-1.5, 0.0, 1.5], "pressure_GPa": [5.29, 0.0, -4.95], "defect": {"change_in_formation_energy_meV": [-55, 0, 41], "mean_distance_from_an_empty_site_of_C_to_its_neighbours_Å": [2.266, 2.288, 2.311]}}, "biaxial_strain_on_(0 0 1)": {"strain_%": [-2.0, -1.0, 0.0, 1.0, 2.0], "stress_GPa": [-19.39, -9.12, 0.0, 8.07, 15.18], "volume_change_per_unit_strain": 1.68, "defect": {"change_in_formation_energy_meV": [-184, -71, 0, 38, 43], "mean_distance_from_an_empty_site_of_C_to_its_neighbours_Å": [2.24, 2.263, 2.288, 2.313, 2.339]}}, "uniaxial_stress_along_[1 0 0]": {"strain_%": [-1.0, 0.0, 1.0], "stress_GPa": [-7.78, 0.0, 7.0], "volume_change_per_unit_strain": 0.72, "defect": {"change_in_formation_energy_meV": [-30, 0, 15], "mean_distance_from_an_empty_site_of_C_to_its_neighbours_Å": [2.278, 2.288, 2.298]}}}, "run_times": ["PBEsol relaxation, in the DFT code (127 atoms): 47 s on 32 vCPUs (Intel Xeon).", "PBEsol relaxation and search for lower states of the perfect supercell, in the DFT code (128 atoms): 142 s on 32 vCPUs (Intel Xeon).", "PBEsol relaxation and search for lower states, in the DFT code (127 atoms): 536 s on 32 vCPUs (Intel Xeon).", "PBEsol relaxations and searches for lower states under strain of the perfect supercell, in the DFT code, 3 runs (128 atoms): 517 to 1,836 s each on 32 vCPUs (AMD EPYC, Intel Xeon).", "PBEsol relaxations and searches for lower states under strain, in the DFT code, 3 runs (127 atoms): 915 to 2,762 s each on 32 vCPUs (AMD EPYC, Intel Xeon).", "r²SCAN relaxation and search for lower states of the perfect supercell, in the DFT code (128 atoms): 193 s on 32 vCPUs (AMD EPYC).", "r²SCAN relaxation and search for lower states, in the DFT code (127 atoms): 989 s on 32 vCPUs (Intel Xeon).", "RPBE relaxation and search for lower states of the perfect supercell, in the DFT code (128 atoms): 167 s on 32 vCPUs (Intel Xeon).", "RPBE relaxation and search for lower states, in the DFT code (127 atoms): 388 s on 32 vCPUs (AMD EPYC)."]}